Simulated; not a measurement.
{"what": "Modifying a surface, as before an etch: added HCl, on a rearranged form of amorphous Si₃N₄ with NH₂ and NH", "coverage": "1 HCl molecule in the cell, which is 0.9 per nm²", "series": "The coverage changes, through 1, 2, 4, 6 and 8 in the cell.", "method": "Plane-wave PAW DFT in our DFT code, with a smooth cutoff centred on 570 eV, a Γ-centred 2×2 mesh, a dipole correction, and Gaussian smearing of 0.02 eV, extrapolated to zero. Slabs and gases were relaxed in r²SCAN+rVV10. RPBE, rev-vdW-DF2 and HSE06 are single points on the r²SCAN+rVV10 structures and lattice, and of those only rev-vdW-DF2 has dispersion. The cell keeps the untreated lattice, so a modified layer can be strained. Energies have no zero-point, thermal or spin–orbit terms, and none is a barrier. Each slab's energy had a search for lower electronic states, spin-polarised ones included (a lighter one in HSE06). Each gas is the lowest of a few shapes, in each functional's own lowest spin, which needn't be the measured ground state.", "starting_surface": "H₂₈N₄₆Si₃₁, over 116.4 Å². The slab was cut from a glass that learned NEP potentials quenched from the melt, and that r²SCAN+rVV10 relaxed to zero stress. Its lower part is held, and the cut bonds there are capped with H. The learned PET-MAD-S 1.6 annealed both the glass and the slab's top, and r²SCAN+rVV10 then chose among several forms. This is one patch of 1.2 nm² of one glass, whose sites differ from each other and from other patches'. Its top has tetrahedra that share an edge, which may be unusually reactive. All that, and any count in its name, describes the surface as it was first made. A further search with nothing added, on learned potentials and then in DFT, found a rearranged form, which is the start here. Its energy against the first, in eV a cell, is -2.94 in r²SCAN+rVV10, -3.68 in RPBE and -2.88 in rev-vdW-DF2. Back bonds broken: 8 Si–N. New ones: 6 Si–N. It has 4 more NH and 2 fewer NH₂. Pairs of tetrahedra that share an edge, which may be unusually reactive: 7, against 5 at first. Atoms other than H, N, O, S and halogens that lie over 1.2 Å from the first places that they best match: 5 Si (up to 2.5 Å; 2 lifted, by up to 2.4). Its top, from which heights count, lies 0.6 Å above the first form's. A real surface needn't have this form.", "search": "Basin hopping with short anneals, on the learned potentials PET-MAD-XS and PET-MAD-S (1.6), which have no spin, tried 3,849 structures, with the added atoms on the surface, in its bonds and beneath it. The lowest from a search that began on the surface as it was first made was a start and a candidate too. The lowest structures at a neighbouring coverage (after a further search) and with other added elements were also tried here, first on a learned potential. The surface's own atoms could move, but none was added or lost. A structure didn't count if a molecule had come off (but for a hydride that hydrogen bonds hold), if two like added atoms had bonded, if one lay among the held atoms, or if it stood over 6 Å above the starting top. DFT calculated 17 of them and relaxed 16, with PET-MAD-S choosing the optimiser's steps. The lowest in this cell needn't be the real surface's form, nor one that it can reach.", "known_errors": "This surface's values haven't been checked against measurements. On elemental metals, r²SCAN+rVV10 overbound 14 measured adatoms by a mean 12% of their bonds (0.41 eV), and RPBE erred by 5%. Against nine measured enthalpies of reactions among main-group gases, the bare electronic energies were off by a mean 2% (0.16 eV) in r²SCAN+rVV10, 8% in RPBE, 5% in rev-vdW-DF2 and 2% in HSE06. Against four of tungsten's fluorides, which also lack spin–orbit coupling, r²SCAN+rVV10 overbound by a mean 7% (0.9 eV). Removal energies haven't been checked against measurements, and aren't etch rates. They can jump by several eV between coverages, with how well the hole heals. Of about 1,600 whose remaining atoms another calculation also reached, a fifth were over 10% lower with the rest in its lowest known form. RPBE's removal energies can be far below the others'. In one test each on Si, TiN and HfO₂, relaxing the slabs in RPBE at its own volume raised them by 1, 5 and 19% (up to 0.65 eV), which closed under a fifth of that difference. A second search, twice as hard and from another seed, ended over 0.05 eV a cell above or below the first in 3 of 78 plain overlayers, and in 33 of 76 rebuilt layers. Those 33 differed by a median 3% of the mean reaction energy (0.04 eV), and four by over 10%. On the same structures and one k-point, VASP differed from our DFT code by a mean 0.7% in both 173 reaction energies (0.01 eV) and 100 removal energies (0.03 eV). Lower structures can still have been missed. A rebuilt layer's shift of levels depends on the structure that its search ended in, which all the methods share. In 76 such layers a second search moved it by a mean 22% (0.24 eV) in r²SCAN+rVV10, and by up to 2 eV, with a change of sign. It moved 78 plain overlayers' shifts by a mean 4%, and seven of those by 0.05 to 0.5 eV.", "lowest_structure_in_r²SCAN+rVV10": "Back bonds broken in the cell: 1. Added atoms that lie beneath a neighbour, other than H on N, O or a halogen: 0. Atoms other than H, N, O, S and halogens that lie over 1.2 Å from the starting places that they best match: 1 Si (up to 1.5 Å). Still whole: 0 of the 1 HCl. New bonds to the starting surface's terminal groups aren't counted, though those can take part.", "reaction_energies_eV (negative is downhill)": [{"reaction": "HCl(g) → HCl(surface, split or whole)", "mean_from_the_starting_surface": {"r²SCAN+rVV10": -1.56, "RPBE": -1.01, "rev-vdW-DF2": -1.35, "HSE06": -1.42}, "methods_on_its_sign": "they agree"}], "taking_off_an_atom": {"about": "The energy to take one atom of the surface into the gas, alone or with ligands from within 5 Å. PET-MAD-S ranked up to 12 unlike atoms that have enough within that reach, mostly with only their own and the nearest others, and DFT relaxed what the easiest of those left behind. That had no further search, so each value is an upper bound on its reaction's energy in this cell. A lone atom was taken from a modified site. Bonds and moves are net changes, since a like atom can drop into the hole. Only these products were tried.", "from_this_surface": [{"leaves_as": "NH₃(g)", "its_unpaired_electrons_in_r²SCAN+rVV10": 0, "energy_eV": {"r²SCAN+rVV10": 1.52, "RPBE": 0.84, "rev-vdW-DF2": 1.38, "HSE06": 1.23}, "methods_on_the_sign": "they agree", "bonds_cut": {"Si–N": 1, "N–H": 1}, "net_bonds_gained_by_the_rest": {"Si–N": 1}, "its_ligands": "It had 2 of its 3 ligands, and took 1 from other atoms.", "atoms_tried": 12, "largest_move_of_the_rest_Å": 1.28, "with_the_rest_in_its_lowest_known_form": {"about": "Another calculation reached a lower structure of the remaining atoms, as the surface with NH₂ replaced by Cl (1 in the cell). Getting there from this one may take several hops, which weren't calculated.", "energy_eV": {"r²SCAN+rVV10": 0.98, "RPBE": 0.36, "rev-vdW-DF2": 0.79, "HSE06": 0.82}}}]}, "the_modified_layer": {"about": "All in r²SCAN+rVV10, as means over each group. For the surface's own atoms, two numbers are the values before and after the modification. Bonds are judged by distance. A back bond joins two of the starting surface's atoms, other than H and terminal groups, and counts as broken once it's 25% longer or another atom has gone into it. ICOHP (more negative for a stronger covalent bond, and not a bond energy) and the bond order ICOBI come from our DFT code's own, still provisional projection, and compare only between bonds of the same elements. Bader's charges are left out where their basins are in doubt. Löwdin's depend on the projection, and show only trends.", "added_atoms": [{"atoms": "1 Cl, bonded to 1 Si", "height_over_those_Å": 1.0, "Bader_charge_e": -0.82, "Löwdin_charge_e": -0.3, "Cl–Si": {"length_Å": 2.078, "ICOHP_eV": -7.28, "ICOBI": 0.82}}, {"atoms": "1 H, bonded to 1 N", "height_over_those_Å": 0.17, "Bader_charge_e": 0.43, "Löwdin_charge_e": 0.3, "H–N": {"length_Å": 1.021, "ICOHP_eV": -9.15, "ICOBI": 0.8}}], "lowest_and_highest_added_atom_over_the_starting_top_Å": [-3.17, -0.31], "mean_distance_to_the_nearest_like_added_atom_Å": {"Cl": 10.73, "H": 10.73}, "the_surface's_atoms": [{"atoms": "1 N, bonded to 1 H of the added atoms", "rise_Å": -0.18, "Bader_charge_e": [-2.37, -2.04], "change_of_Löwdin_charge_e": 0.06, "back_bonds_an_atom": {"before": 3.0, "kept": 2.0, "broken": 1.0}, "kept_back_bonds": {"to": "Si", "length_Å": [1.796, 1.725], "ICOHP_eV": [-7.62, -8.33], "ICOBI": [0.795, 0.837]}}, {"atoms": "1 Si, bonded to 1 Cl of the added atoms", "rise_Å": 0.89, "Bader_charge_e": [3.21, 3.17], "change_of_Löwdin_charge_e": -0.08, "back_bonds_an_atom": {"before": 3.0, "kept": 2.0, "broken": 1.0}, "kept_back_bonds": {"to": "N", "length_Å": [1.727, 1.703], "ICOHP_eV": [-8.12, -8.42], "ICOBI": [0.788, 0.841]}}], "broken_back_bonds_in_the_cell": 1}, "levels_eV": {"about": "The edges are the highest filled and lowest empty levels on the mesh, from the vacuum over the top face. The whole slab's are often states of its untreated back, so the upper half's take only levels with a third or more of their weight above about the starting slab's middle, and can jump by 1 eV or more as a level crosses that share. They are a thin slab's, which may be surface states, and aren't the bulk's ionisation energy or electron affinity.", "edges": {"r²SCAN+rVV10": {"before": {"whole_slab": [-4.54, -0.8], "upper_half": [-4.82, -0.8]}, "after": {"whole_slab": [-4.8, -0.92], "upper_half": [-5.14, -0.92]}}, "HSE06": {"before": {"whole_slab": [-5.15, -0.81], "upper_half": [-5.43, -0.81]}, "after": {"whole_slab": [-5.42, -0.89], "upper_half": [-5.78, -0.89]}}}, "rise_of_the_vacuum_level_over_the_held_atoms'_potential": {"r²SCAN+rVV10": 0.39, "RPBE": 0.39, "rev-vdW-DF2": 0.38, "HSE06": 0.4}}, "other_structures": {"others_that_r²SCAN+rVV10_relaxed_to_within_0.01_to_0.2_eV_a_cell": 4, "some_with_other_sites_or_bonds (which needn't be the next lowest)": [{"r²SCAN+rVV10_energy_above_this_one_eV_a_cell": 0.29, "added_atoms": "1 Cl bonded to 1 Si; 1 H bonded to 1 N. Broken bonds of the surface's own: 0."}]}, "structure": {"about": "Relaxed in r²SCAN+rVV10, in Cartesian Å, and without its 45 deepest atoms.", "cell": [[10.728, 0.0, 0.0], [0.593, 10.854, 0.0], [0.0, 0.0, 29.0]], "added": ["Cl 8.65 9.98 11.82", "H 8.61 9.81 8.95"], "others": ["H 6.51 1.82 12.69", "N 6.80 1.93 11.73", "H 7.67 2.46 11.71", "H 5.51 10.22 11.63", "H 0.77 1.31 11.58", "H 4.25 2.47 11.36", "N 0.78 2.21 11.14", "H 10.57 2.57 11.00", "N 3.52 1.98 10.85", "H 1.66 5.19 10.85", "Si 6.82 0.47 10.82", "N 5.85 10.65 10.78", "H 2.65 10.43 10.52", "Si 2.13 2.82 10.31", "N 2.01 4.54 10.17", "H 7.76 3.74 10.08", "Si 4.03 0.64 9.90", "H 5.86 8.64 9.88", "N 8.58 3.21 9.82", "N 3.23 10.54 9.69", "H 8.97 5.92 9.54", "H 9.30 3.86 9.50", "N 7.26 0.73 9.20", "N 6.07 8.10 9.05", "N 8.93 8.86 8.79", "H 10.61 1.74 8.70", "N 8.63 6.20 8.63", "Si 8.32 2.00 8.63", "N 2.15 2.73 8.54", "Si 7.71 7.67 8.53", "Si 1.64 4.42 8.48", "H 5.20 3.83 8.34", "N 4.61 1.09 8.32", "Si 2.55 9.81 8.30", "N 0.87 10.06 8.18", "N 3.13 8.13 8.15", "N 10.71 4.57 8.10", "N 9.85 1.63 8.02", "Si 4.84 7.83 7.80", "Si 10.34 8.95 7.78", "Si 6.25 0.89 7.72", "H 10.35 3.71 7.68", "N 11.09 7.39 7.66", "Si 3.56 2.32 7.61", "N 4.57 3.67 7.56", "Si 10.00 6.02 7.52", "N 2.42 5.52 7.39", "N 7.29 2.23 7.28", "N 5.11 6.23 7.21", "Si 2.02 7.19 7.15", "Si 10.36 0.36 6.96", "N 7.28 7.53 6.92", "N 3.06 10.48 6.84", "Si 3.99 5.08 6.84", "N 9.91 9.98 6.38", "N 7.04 10.65 6.36", "N 5.04 8.76 6.29", "Si 6.50 6.21 6.19", "Si 6.73 8.96 6.11", "N 3.00 2.19 5.98"]}, "run_times": ["r²SCAN+rVV10 relaxation of the starting surface in our DFT code, with other functionals' single points, 2 runs (105 atoms): 274 to 1,083 s each on 16 vCPUs (AMD EPYC).", "r²SCAN+rVV10 relaxations of a gas in our DFT code, with other functionals' single points, 2 runs (2 to 4 atoms): 56 to 291 s each on 8 vCPUs (AMD EPYC).", "relaxations with the treatment undone, on the learned potential PET-MAD-S (1.6): 63 s on 16 vCPUs (AMD EPYC 9755).", "HSE06 single points in our DFT code, from r²SCAN+rVV10's states, 2 runs (105 to 107 atoms): 25 to 44 s each on one H100.", "basin hopping on the learned potentials PET-MAD-XS and PET-MAD-S (1.6), 5 runs (107 atoms): 1,101 to 3,162 s each on 16 vCPUs (AMD EPYC, Intel Xeon).", "r²SCAN+rVV10 relaxations of a coverage's candidates in our DFT code, with other functionals' single points (107 atoms): 2,636 s on 16 vCPUs (AMD EPYC 9755).", "relaxations with a learned potential, and not DFT, 7 runs (107 atoms): 1 to 4 s each on one shared H100.", "r²SCAN+rVV10 relaxations of the surfaces that products leave behind, in our DFT code, with other functionals' single points (103 atoms): 479 s on 16 vCPUs (Intel Xeon 6975P-C)."]}